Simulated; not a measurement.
{"formula": "Lu5Ge3C", "space_group": "P6_3/mcm", "property": "relaxed structure and formation energy", "method": {"name": "r²SCAN", "program": "dft", "known_error": "On alloys and other crystals with few anions or none in our tests, it missed measured formation enthalpies by 0.05 eV per atom and volumes by 1.5% on average. Its competing phases and elements may have used any of our builds. Put on one zero, their energies agreed within 0.13 meV per atom in nine of ten, but about one magnetic run in fifty ended in another state."}, "notes": ["A learned potential took the relaxation's first steps, and DFT finished it. No distortion of lower symmetry was looked for, except any that an order of spins or orbitals brings, so the crystal may be unstable against one.", "The hull is built from a list of measured and predicted phases of these elements, in the same method. Most of those were relaxed by a learned potential and then loosely by DFT, which in a few left the potential's cell as it was.", "The states at the Fermi level are averaged over about 0.1 eV.", "A label such as Lu1 counts that element's sites, in the structure's order.", "The formation energy is relative to hcp Lu (ferromagnetic in r²SCAN, unlike the real metal; the moments lower that metal by about 25 meV per Lu atom), diamond Ge and graphite.", "Our list of phases has no other structure of this formula, so none was compared."], "values": {"formation_energy_eV_per_atom": -0.839, "energy_above_hull_meV_per_atom": 6, "cohesive_energy_eV_per_atom": 5.38, "band_gap_eV": 0.0, "states_at_fermi_level_per_eV_per_atom": 0.62, "unenhanced_sommerfeld_coefficient_mJ_per_K2_per_mol_of_atoms": 1.47, "density_g_per_cm3": 9.95, "volume_Å3_per_atom": 20.49, "magnetic_order": "none", "dimensions_of_bonding": 3, "is_polar": false, "nearest_neighbours_Å": {"Lu–C": 2.4, "Lu–Ge": 2.92}, "neighbours": {"Lu1": "6 Ge at 2.94 Å and 2 Lu at 3.14 Å", "Lu2": "2 C at 2.40 Å (82° apart), 5 Ge (2 at 2.92, 1 at 3.05 and 2 at 3.51 Å) and 10 Lu (2 at 3.14, 4 at 3.63 and 4 at 3.66 Å)", "Ge": "9 Lu (7 at 2.92 to 3.05 and 2 at 3.51 Å) and 2 Ge at 3.48 Å", "C": "6 Lu at 2.40 Å [CLu₆ octahedron, angles 82 to 98°]"}, "lowest_mixture_of_other_formulas": [{"formula": "Lu4Ge3", "space_group": "I-43d", "share_of_atoms": 0.467, "formation_energy_eV_per_atom": -0.921, "structure_is_by_analogy": true}, {"formula": "Lu10Ge6C", "space_group": "P-31m", "share_of_atoms": 0.378, "formation_energy_eV_per_atom": -0.89, "structure_is_by_analogy": true}, {"formula": "Lu3C4", "space_group": "P4/mnc", "share_of_atoms": 0.156, "formation_energy_eV_per_atom": -0.508, "structure_is_from": "the Materials Project"}], "energy_above_that_mixture_meV_per_atom": 6}, "structure": {"cell": {"a": 8.233, "c": 6.282}, "sites": [["Lu", "4d", "1/3", "2/3", 0], ["Lu", "6g", 0.2204, 0, 0.25], ["Ge", "6g", 0.5906, 0, 0.25], ["C", "2b", 0, 0, 0]], "relaxed_in": "r²SCAN", "before_relaxation": {"source": "a calculated one from the Materials Project", "space_group": "P6_3/mcm", "cell": {"a": 8.236, "c": 6.277}, "sites": [["Lu", "4d", "1/3", "2/3", 0], ["Lu", "6g", 0.219, 0, 0.25], ["Ge", "6g", 0.5912, 0, 0.25], ["C", "2b", 0, 0, 0]]}}, "notes_on_the_results": {"notes": ["The relaxed crystal is itself among the listed phases, one from the Materials Project, and the Materials Project or the COD lists a sample in its space group.", "No lower state came from starting with parallel spins."]}, "run_times": {"relaxation_and_ground_state": ["r²SCAN single point, 3 runs (18 atoms): from 21 s (150 k-points, light settings) to 46 s (288 k-points) on 4 vCPUs (AMD EPYC), summing to 1.7 min.", "r²SCAN single point, 2 runs (18 atoms, 150 k-points, spin-polarised, light settings): 16 to 17 s each on 16 vCPUs (AMD EPYC).", "r²SCAN relaxation (18 atoms, 150 k-points, 5 steps): 15 s on 16 vCPUs (AMD EPYC).", "r²SCAN single point with band energies (18 atoms, 175 k-points, bands at 78 k-points): 17 s on 16 vCPUs (AMD EPYC).", "Together these used 24 vCPU-minutes."]}}